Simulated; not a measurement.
{"material": "amorphous Si₀.₉Sc₀.₁O₁.₉₅ on monolayer WS₂", "family": "amorphous insulators on monolayer channels", "design": {"channel": "WS2", "host": "Si", "guest": "Sc", "share": 0.1, "nitrogen": 0}, "what": "one cell of amorphous Si₀.₉Sc₀.₁O₁.₉₅", "formula": "Sc4O76Si35", "method": "Quenched from the melt with the learned potential PET-MAD, which also gave the vibrations, and relaxed with its cell in r²SCAN (our DFT code). The gap with vibrations is from one snapshot, so its difference from the gap at rest is noisy. A gap is at Γ. It passes over one filled level for every 20 anions, and up to as many empty ones that are spread over fewer than ten atoms. The optical permittivity is from r²SCAN in VASP.", "check_against_measurements": {"summary": "This method failed its check, against 20 barriers for holes by photoemission on MoS₂ and WS₂ of one or more layers. A change of insulator was 1.31 eV off (root mean square), where 0.5 was allowed and predicting no change gives 1.28. The values were 1.0 eV off, and the worst, one each of TiO₂ and ZnO, 2.5 eV. Three changes of channel on silica were 0.95 eV off, against 0.57. Six conduction edges by internal photoemission were from 0.4 eV too low to 1.4 eV too high. These figures are from before hydrogen was tethered to the anions in the melt. The channel's gap, which the barrier for electrons subtracts, is unchecked, as are the density, the permittivity and the bonds.", "properties": {}}, "caveats": ["By our own rule, a cell is partly crystallised if its cations' strongest Bragg peak is over half a perfect crystal's. Glassy ones have 0.15 to 0.4 of it, and some lie between.", "The hybrid's gaps of these glasses can miss those of real films by about 2 eV either way. Silica's is 9.9 eV against a measured 8.9 (Afanas'ev and Stesmans, 2000)."], "quench_ps": 13.8, "partly_crystallised": false, "density_g_cm3": 2.45, "optical_permittivity_zz": 2.33, "gap_ev": {"r2scan": 5.72, "hse06": 7.122, "dielectric_dependent_pbe0": 9.928, "dielectric_dependent_pbe0_with_vibrations": 8.633}, "cations": {"Sc": {"anions_around": 5.25, "median_bond_angstrom": 2.115}, "Si": {"anions_around": 4.0, "median_bond_angstrom": 1.62}}, "largest_force_left_ev_angstrom": 0.023, "structure_from_learned_potential": {"lattice_angstrom": [[11.754, 0.0, 0.0], [0.0, 11.754, 0.0], [0.0, 0.0, 11.754]], "sites_fractional": [["O", 0.4908, 0.4653, 0.0067], ["O", 0.011, 0.2531, 0.9767], ["O", 0.9658, 0.546, 0.4999], ["O", 0.1653, 0.4511, 0.4667], ["Si", 0.3001, 0.4539, 0.4381], ["O", 0.1298, 0.0465, 0.6249], ["O", 0.1362, 0.1137, 0.8379], ["Si", 0.131, 0.0471, 0.4867], ["Si", 0.9709, 0.3602, 0.0531], ["Si", 0.4686, 0.6493, 0.4115], ["O", 0.8744, 0.6483, 0.6692], ["Si", 0.7047, 0.0285, 0.5737], ["Si", 0.0017, 0.6704, 0.2694], ["O", 0.5657, 0.6687, 0.911], ["Si", 0.8928, 0.1511, 0.4658], ["O", 0.7785, 0.4467, 0.5963], ["Si", 0.8445, 0.3373, 0.6582], ["Si", 0.7775, 0.4935, 0.9598], ["Si", 0.1103, 0.158, 0.9682], ["Si", 0.0462, 0.4793, 0.4101], ["O", 0.9513, 0.4225, 0.6942], ["O", 0.8276, 0.0378, 0.5101], ["O", 0.8751, 0.6335, 0.2312], ["O", 0.5217, 0.7285, 0.5117], ["Si", 0.0624, 0.8029, 0.4846], ["Si", 0.8944, 0.5256, 0.6156], ["O", 0.7061, 0.3784, 0.9601], ["O", 0.7073, 0.0211, 0.1383], ["O", 0.4195, 0.7328, 0.3103], ["O", 0.6972, 0.1325, 0.9234], ["O", 0.5588, 0.5125, 0.7847], ["Sc", 0.959, 0.9565, 0.8925], ["O", 0.5846, 0.3365, 0.4363], ["O", 0.107, 0.614, 0.9709], ["O", 0.8944, 0.8457, 0.7894], ["O", 0.0689, 0.8405, 0.9813], ["Si", 0.6434, 0.6233, 0.8007], ["Si", 0.1845, 0.6901, 0.6732], ["O", 0.0861, 0.4228, 0.0935], ["O", 0.3088, 0.9951, 0.7496], ["O", 0.3601, 0.3881, 0.748], ["O", 0.7075, 0.0672, 0.7064], ["O", 0.9996, 0.7581, 0.372], ["O", 0.5776, 0.948, 0.9655], ["Si", 0.8619, 0.3323, 0.2974], ["O", 0.0634, 0.7288, 0.1597], ["O", 0.4477, 0.1695, 0.3928], ["O", 0.9273, 0.9279, 0.1912], ["O", 0.1234, 0.9177, 0.4425], ["O", 0.2423, 0.8675, 0.2102], ["O", 0.3282, 0.4144, 0.3117], ["Si", 0.2135, 0.0907, 0.725], ["Si", 0.4867, 0.5523, 0.9002], ["O", 0.8903, 0.3248, 0.161], ["O", 0.4862, 0.2347, 0.6168], ["O", 0.8854, 0.2433, 0.568], ["O", 0.7335, 0.5692, 0.071], ["O", 0.0705, 0.719, 0.7445], ["O", 0.8102, 0.9399, 0.9897], ["O", 0.3062, 0.1255, 0.2208], ["Sc", 0.3858, 0.4234, 0.1607], ["Si", 0.4478, 0.9223, 0.007], ["O", 0.9083, 0.4544, 0.9747], ["Sc", 0.5866, 0.3343, 0.0566], ["O", 0.2835, 0.7731, 0.7176], ["O", 0.6294, 0.1188, 0.5026], ["O", 0.4051, 0.9567, 0.3303], ["O", 0.8986, 0.6987, 0.0162], ["O", 0.1559, 0.7157, 0.5394], ["O", 0.1953, 0.434, 0.8923], ["O", 0.7551, 0.4178, 0.3199], ["O", 0.3867, 0.0455, 0.0244], ["O", 0.2719, 0.2044, 0.6789], ["Si", 0.6899, 0.0168, 0.9979], ["Si", 0.5359, 0.2176, 0.4872], ["Si", 0.1704, 0.4987, 0.0137], ["Si", 0.0348, 0.715, 0.0217], ["O", 0.4475, 0.8547, 0.1261], ["O", 0.248, 0.0945, 0.4339], ["Si", 0.807, 0.6742, 0.1183], ["Si", 0.9468, 0.7625, 0.6983], ["O", 0.5662, 0.5565, 0.3685], ["Si", 0.8061, 0.9185, 0.135], ["O", 0.8961, 0.094, 0.8269], ["Si", 0.5766, 0.7995, 0.6164], ["O", 0.7451, 0.7941, 0.149], ["O", 0.3861, 0.8569, 0.9031], ["O", 0.6492, 0.7123, 0.6972], ["Si", 0.2787, 0.4879, 0.7963], ["Si", 0.3738, 0.8491, 0.2454], ["O", 0.5628, 0.3963, 0.2144], ["Si", 0.3663, 0.2976, 0.6449], ["O", 0.7636, 0.5738, 0.8477], ["O", 0.065, 0.0463, 0.0332], ["O", 0.4291, 0.2597, 0.0883], ["O", 0.0739, 0.5611, 0.3035], ["O", 0.6588, 0.8988, 0.5668], ["O", 0.2791, 0.5239, 0.089], ["O", 0.837, 0.2067, 0.351], ["Si", 0.7731, 0.143, 0.8016], ["O", 0.2268, 0.2034, 0.026], ["O", 0.9764, 0.372, 0.3626], ["O", 0.9673, 0.8296, 0.5791], ["Si", 0.3391, 0.1561, 0.0904], ["Si", 0.6169, 0.429, 0.3383], ["Sc", 0.0946, 0.9152, 0.143], ["O", 0.3619, 0.5765, 0.4616], ["O", 0.0241, 0.1194, 0.4401], ["O", 0.3448, 0.3615, 0.5276], ["Si", 0.3527, 0.0839, 0.3449], ["O", 0.3578, 0.5792, 0.8634], ["O", 0.217, 0.5577, 0.6945], ["O", 0.4823, 0.862, 0.6954], ["O", 0.7764, 0.2748, 0.7591], ["Si", 0.3653, 0.8705, 0.767]]}, "structure_after_r2scan": {"lattice_angstrom": [[12.019, 0.295, 0.14], [0.295, 11.627, 0.021], [0.14, 0.021, 11.547]], "sites_fractional": [["O", 0.4973, 0.4585, 0.001], ["O", 0.0152, 0.2619, 0.9718], ["O", 0.9772, 0.5449, 0.515], ["O", 0.1687, 0.4431, 0.4578], ["Si", 0.3026, 0.4503, 0.4377], ["O", 0.1296, 0.0538, 0.626], ["O", 0.1318, 0.1071, 0.841], ["Si", 0.1304, 0.0512, 0.4862], ["Si", 0.9761, 0.3686, 0.0546], ["Si", 0.4635, 0.6425, 0.4073], ["O", 0.8896, 0.6504, 0.6887], ["Si", 0.7054, 0.0207, 0.5686], ["Si", 0.9994, 0.6742, 0.2734], ["O", 0.5602, 0.6649, 0.9047], ["Si", 0.8885, 0.1482, 0.4669], ["O", 0.7815, 0.4635, 0.6001], ["Si", 0.8322, 0.3419, 0.66], ["Si", 0.7793, 0.5006, 0.9706], ["Si", 0.1118, 0.161, 0.9719], ["Si", 0.0468, 0.4751, 0.4137], ["O", 0.9411, 0.4107, 0.7047], ["O", 0.8285, 0.0323, 0.5079], ["O", 0.8744, 0.6462, 0.2395], ["O", 0.5249, 0.7215, 0.5013], ["Si", 0.0694, 0.8054, 0.4868], ["Si", 0.8995, 0.5265, 0.629], ["O", 0.7193, 0.3818, 0.9796], ["O", 0.695, 0.0345, 0.1401], ["O", 0.4091, 0.7271, 0.3076], ["O", 0.6772, 0.1405, 0.922], ["O", 0.5648, 0.5051, 0.7781], ["Sc", 0.9575, 0.9721, 0.8971], ["O", 0.5809, 0.3264, 0.4315], ["O", 0.1086, 0.6176, 0.9716], ["O", 0.9064, 0.8542, 0.7983], ["O", 0.0642, 0.8486, 0.9841], ["Si", 0.6429, 0.6162, 0.7955], ["Si", 0.1944, 0.6882, 0.6725], ["O", 0.0882, 0.4256, 0.0952], ["O", 0.3063, 0.9895, 0.7444], ["O", 0.371, 0.3795, 0.7533], ["O", 0.7036, 0.0649, 0.703], ["O", 0.0057, 0.7646, 0.3751], ["O", 0.5794, 0.9442, 0.9667], ["Si", 0.8635, 0.3341, 0.3007], ["O", 0.0601, 0.7324, 0.1619], ["O", 0.4438, 0.1623, 0.3923], ["O", 0.9182, 0.941, 0.1934], ["O", 0.1289, 0.9196, 0.4441], ["O", 0.2375, 0.8694, 0.2075], ["O", 0.3411, 0.4108, 0.3108], ["Si", 0.2122, 0.09, 0.726], ["Si", 0.4889, 0.5475, 0.8941], ["O", 0.9005, 0.3289, 0.1647], ["O", 0.4844, 0.22, 0.6153], ["O", 0.8701, 0.2423, 0.5692], ["O", 0.7355, 0.5857, 0.078], ["O", 0.0832, 0.7218, 0.7488], ["O", 0.8055, 0.9514, 0.9912], ["O", 0.3089, 0.1306, 0.2172], ["Sc", 0.3958, 0.4234, 0.1553], ["Si", 0.4501, 0.9193, 0.0023], ["O", 0.9105, 0.4676, 0.9813], ["Sc", 0.5919, 0.3158, 0.0412], ["O", 0.2927, 0.7661, 0.7142], ["O", 0.6293, 0.1073, 0.4911], ["O", 0.3949, 0.9522, 0.3306], ["O", 0.9001, 0.7085, 0.02], ["O", 0.1641, 0.7149, 0.5375], ["O", 0.2017, 0.4334, 0.8929], ["O", 0.7509, 0.4158, 0.3203], ["O", 0.3873, 0.0456, 0.0155], ["O", 0.2715, 0.2044, 0.6876], ["Si", 0.6805, 0.0211, 0.9983], ["Si", 0.5331, 0.2074, 0.4816], ["Si", 0.1726, 0.4993, 0.016], ["Si", 0.0331, 0.7214, 0.022], ["O", 0.4432, 0.8516, 0.1236], ["O", 0.2415, 0.1021, 0.4308], ["Si", 0.8085, 0.687, 0.1241], ["Si", 0.959, 0.7648, 0.7077], ["O", 0.5567, 0.5459, 0.3548], ["Si", 0.8, 0.933, 0.1399], ["O", 0.8805, 0.1065, 0.8286], ["Si", 0.5793, 0.7925, 0.6053], ["O", 0.7435, 0.809, 0.1559], ["O", 0.3952, 0.8529, 0.8971], ["O", 0.6506, 0.7028, 0.6875], ["Si", 0.2869, 0.4838, 0.7976], ["Si", 0.3659, 0.8471, 0.2429], ["O", 0.5709, 0.3755, 0.2044], ["Si", 0.3677, 0.2892, 0.6482], ["O", 0.7597, 0.5701, 0.8496], ["O", 0.0639, 0.0555, 0.0441], ["O", 0.4271, 0.2591, 0.0773], ["O", 0.0672, 0.5581, 0.304], ["O", 0.6633, 0.8903, 0.5609], ["O", 0.2788, 0.52, 0.0898], ["O", 0.8397, 0.2054, 0.3485], ["Si", 0.7577, 0.1486, 0.797], ["O", 0.2263, 0.2048, 0.0216], ["O", 0.9696, 0.374, 0.3727], ["O", 0.975, 0.8312, 0.5848], ["Si", 0.3395, 0.1588, 0.0835], ["Si", 0.6147, 0.4169, 0.3296], ["Sc", 0.0875, 0.9188, 0.1499], ["O", 0.3614, 0.5722, 0.4649], ["O", 0.0199, 0.12, 0.4424], ["O", 0.3437, 0.357, 0.5315], ["Si", 0.3486, 0.085, 0.3432], ["O", 0.3616, 0.5759, 0.8613], ["O", 0.227, 0.5526, 0.6918], ["O", 0.4827, 0.8589, 0.6831], ["O", 0.7511, 0.2821, 0.7538], ["Si", 0.3692, 0.8648, 0.7605]]}, "run_times": ["r²SCAN and HSE06 on the channel in our DFT code, 2 runs (3 to 12 atoms): 22 to 28 s each on 16 vCPUs (AMD EPYC, Intel Xeon).", "melt, quench and vibrations of the glass with PET-MAD, 6 runs (115 atoms): 929 to 3,135 s each on 4 vCPUs (AMD EPYC, Intel Xeon).", "r²SCAN relaxation of the glass in our DFT code, 6 runs (115 atoms): 183 to 496 s each on 16 vCPUs (AMD EPYC, Intel Xeon).", "levels of the glass in our DFT code, once with HSE06 and twice with dielectric-dependent PBE0, 6 runs (115 atoms): 244 to 432 s each on 16 vCPUs (AMD EPYC, Intel Xeon).", "melt and quench of the film with PET-MAD, 16 runs (139 atoms): 1,006 to 2,471 s each on 4 vCPUs (AMD EPYC, Intel Xeon).", "relaxation of the sheet on the film with PET-MAD and D3, 16 runs (175 atoms): 314 to 818 s each on 4 vCPUs (AMD EPYC, Intel Xeon).", "r²SCAN+rVV10 relaxation of the stack in our DFT code, 16 runs (175 atoms): 59 to 220 s each on 16 vCPUs (AMD EPYC, Intel Xeon)."]}